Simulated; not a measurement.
{"formula": "NbSe2S", "space_group": "P2_1/m", "property": "Bader charges", "method": {"name": "r²SCAN+rVV10, with Bader's analysis of the density", "program": "our DFT code", "known_error": "In our tests on over 100 crystals, our DFT code's and VASP's mean charges of an element differed by 0.01 e in the median, and by about 0.3 e at most, in perchlorates, where our DFT code's match a calculation with all the electrons."}, "notes": ["A Bader charge is not an oxidation state: in a salt it's usually smaller, and in an alloy it also counts how the atoms share the space.", "Our own script averages the atoms' charges, and gives any maximum of the density on a bond between two like atoms of a non-metal or metalloid to those atoms.", "Electrons between the atoms, as in an electride, count as an atom's unless the density has a maximum there."], "structure": {"cell": {"a": 5.168, "b": 3.43, "c": 9.28, "beta": 98.08}, "sites": [["Nb", "2e", 0.2116, 0.25, 0.3468], ["Se", "2e", 0.0735, 0.25, 0.8259], ["Se", "2e", 0.5913, 0.25, 0.8269], ["S", "2e", 0.7379, 0.25, 0.4521]], "relaxed_in": "r²SCAN+rVV10", "starting_structure": "a calculated one from the Open Quantum Materials Database"}, "values": {"mean_charges_e": {"Nb": 1.76, "Se": -0.4, "S": -0.96}, "mean_basin_volumes_Å3": {"Nb": 12.6, "Se": 24.2, "S": 20.4}}, "ground_state": {"method": "r²SCAN+rVV10", "program": "our DFT code", "energy_above_hull_meV_per_atom": 21, "magnetic_order": "none"}, "run_times": {"this_property": ["Our DFT code, r²SCAN+rVV10 single point with Bader charges (8 atoms, 560 k-points): 13 s on 16 vCPUs (AMD EPYC)."]}}